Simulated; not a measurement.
{"formula": "AmSF", "space_group": "P4/nmm", "property": "band gap", "method": {"name": "HSE06, without phonons or spin–orbit coupling", "program": "our DFT code", "known_error": "We have no test on such magnets, and in our tests on four magnetic dioxides of actinides HSE06 missed the measured gap by 0.3 eV on average."}, "notes": ["The least direct gap is taken within one spin.", "With americium this gap may depend on the code: in our one test, of its diiodide, VASP's was 0.4 eV narrower than our DFT code's.", "HSE06 with spin–orbit coupling isn't set up here for magnets.", "Spin–orbit coupling, which is left out, splits a partly filled f shell, and may change this gap markedly.", "The remaining notes are on the crystal's structure and ground state.", "Rough estimates, from structures that learned potentials relaxed, put some other structures of this formula higher, and DFT didn't calculate them.", "Nearly all the compounds of Am from which the hull is built are copies of like elements' compounds, so a missing competing phase is likelier than usual.", "A partly filled 5f shell has several states in r²SCAN, and a calculation can end in one that is up to 0.1 eV per atom above the lowest, with another gap and another ranking of the magnetic orders. In our tests against measurement, r²SCAN bound trivalent americium too weakly, by about 0.8 eV for each Am atom, and tetravalent by 0.4. So it can make americium divalent where it really isn't.", "The ground state's moments on americium are the spins alone, without the orbital moments that spin–orbit coupling brings. In trivalent americium, the usual kind, the orbital moment cancels the spin, so americium may really have no moment.", "r²SCAN puts the filled 5f levels of americium too high and the empty ones too low, which can close a gap, and then makes its magnetic order unreliable.", "Without a U, r²SCAN can turn an insulating oxide or halide with moments into a metal.", "r²SCAN can give a metal moments that are too large, or that the real one lacks, and can choose the wrong order."], "caution": "Some of these results are doubtful; see the notes after them.", "values": {"band_gap_eV": 1.28, "gap_type": "indirect", "valence_top_at": "Γ", "conduction_bottom_at": "A", "least_direct_gap_eV": 1.34, "least_direct_gap_at": "Γ", "band_gap_with_spin_orbit_eV": null}, "structure": {"origin_choice": 2, "cell": {"a": 3.904, "c": 6.931}, "sites": [["Am", "2c", 0.25, 0.25, 0.2303], ["S", "2c", 0.25, 0.25, 0.6476], ["F", "2a", 0.75, 0.25, 0]], "relaxed_in": "r²SCAN", "starting_structure": "a guess, made by putting other elements into another crystal's structure, with its cell estimated from like compounds, by learned potentials and a fit to DFT's volumes"}, "ground_state": {"method": "r²SCAN", "program": "our DFT code", "energy_above_hull_meV_per_atom": 8, "band_gap_eV": 0.0, "band_gap_with_spin_orbit_eV": 0.0, "magnetic_order": "ferromagnetic", "kind_of_order_is_decided_in_this_method": false}, "notes_on_the_results": {"notes": ["Both edges belong to the majority spin.", "HSE06's state is the lower of two that were found with the d or f orbitals filled differently, by 19 meV per atom.", "The structure was relaxed as a metal's, since r²SCAN leaves it no gap.", "The remaining notes are on the crystal's structure and ground state.", "The magnetic order is undecided, since the lowest states are too close to rank with confidence."]}, "run_times": {"this_property": ["Our DFT code, HSE06 single point with band energies, 2 runs (6 atoms, 128 k-points, bands at 11 k-points, spin-polarised): 2.1 to 3.9 min each on 16 vCPUs.", "Our DFT code, PBEsol+U single point, 2 runs (6 atoms, 32 k-points, spin-polarised): 12 to 17 s each on 4 vCPUs (Intel Xeon).", "Our DFT code, PBEsol+U search for the lowest filling of the orbitals (6 atoms, 32 k-points, spin-polarised, light settings): 73 s on 4 vCPUs (Intel Xeon).", "Together these used 1.7 vCPU-hours."]}}